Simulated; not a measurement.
{"material": "amorphous La₀.₆Y₀.₄O₁.₅ on 4H-SiC", "family": "amorphous insulators on GaN and silicon carbide", "design": {"channel": "4H-SiC", "host": "La", "guest": "Y", "share": 0.4, "nitrogen": 0}, "what": "one cell of amorphous La₀.₆Y₀.₄O₁.₅", "formula": "La23Y15O57", "method": "Quenched from the melt with the learned potential PET-MAD, which also gave the vibrations, and relaxed with its cell in r²SCAN (our DFT code). The gap with vibrations is from one snapshot, so its difference from the gap at rest is noisy. A gap is at Γ. It passes over one filled level for every 20 anions, and up to as many empty ones that are spread over fewer than ten atoms. The optical permittivity is from r²SCAN in VASP.", "check_against_measurements": {"summary": "Barriers for holes were compared with 18 photoemission values from three groups, mostly of simple oxides on GaN. A change of insulator within one group's values was 0.63 eV off, against 1.03 eV for predicting no change, but among the metal oxides alone it was hardly better than predicting no change. Barriers for electrons failed the same check (1.6 eV off, no better than no change), and oxynitrides, the interface's own dipole and the other properties are unchecked.", "properties": {"barrier for holes": {"bar": "missed, with an error in a change of 0.63 eV, where 0.5 was allowed and predicting no change gives 1.03", "least_change_taken_as_resolved": "0.65 eV"}}, "failed": {"barrier for electrons": "an error in a change of 1.63 eV, against a bar of 0.50 and 1.60 for predicting no change"}}, "known_limit": "Against 12 measured cases on GaN and SiC, ten of this method's conduction edges were within about 0.8 eV, as often high as low. MgO's was about 3 eV too low, and that of an oxide of Al and Ti 1.5 eV too high. So a change in the barrier for electrons between insulators was no better than predicting none.", "caveats": ["By our own rule, a cell is partly crystallised if its cations' strongest Bragg peak is over half a perfect crystal's. Glassy ones have 0.15 to 0.4 of it, and some lie between.", "The hybrid's gaps of these glasses can miss those of real films by about 2 eV either way. Silica's is 9.9 eV against a measured 8.9 (Afanas'ev and Stesmans, 2000), and MgO's barriers on GaN are 2.3 eV for holes and 0.1 for electrons, against a measured 1.2 and 2.8 (Supardan and colleagues, 2019)."], "quench_ps": 13.8, "partly_crystallised": true, "density_g_cm3": 5.523, "optical_permittivity_zz": 3.905, "gap_ev": {"r2scan": 3.776, "hse06": 4.756, "dielectric_dependent_pbe0": 5.544, "dielectric_dependent_pbe0_with_vibrations": 5.386}, "cations": {"La": {"anions_around": 6.174, "median_bond_angstrom": 2.443}, "Y": {"anions_around": 5.8, "median_bond_angstrom": 2.274}}, "largest_force_left_ev_angstrom": 0.038, "structure_from_learned_potential": {"lattice_angstrom": [[11.705, 0.0, 0.0], [0.0, 11.705, 0.0], [0.0, 0.0, 11.705]], "sites_fractional": [["Y", 0.0632, 0.7775, 0.7016], ["La", 0.8917, 0.2502, 0.242], ["O", 0.8504, 0.1048, 0.4169], ["La", 0.5473, 0.1429, 0.8237], ["O", 0.1014, 0.4311, 0.6166], ["O", 0.7124, 0.908, 0.1967], ["O", 0.0154, 0.2946, 0.094], ["La", 0.6139, 0.8534, 0.6084], ["O", 0.2355, 0.8419, 0.0009], ["Y", 0.3791, 0.3802, 0.8935], ["O", 0.5938, 0.3036, 0.4478], ["O", 0.7093, 0.7439, 0.7351], ["La", 0.9136, 0.5671, 0.1497], ["O", 0.8753, 0.5422, 0.9502], ["O", 0.8311, 0.4379, 0.4902], ["O", 0.9728, 0.8286, 0.8727], ["O", 0.9468, 0.3356, 0.8141], ["O", 0.3274, 0.1517, 0.4774], ["O", 0.9363, 0.634, 0.7298], ["Y", 0.5261, 0.5597, 0.08], ["La", 0.7527, 0.3847, 0.8687], ["O", 0.5246, 0.4376, 0.2357], ["La", 0.1757, 0.4032, 0.1557], ["O", 0.9295, 0.0736, 0.923], ["La", 0.9359, 0.3173, 0.6186], ["O", 0.4566, 0.7666, 0.7045], ["Y", 0.3339, 0.8538, 0.834], ["O", 0.4323, 0.7097, 0.9432], ["O", 0.5615, 0.9893, 0.4556], ["Y", 0.8226, 0.7126, 0.881], ["La", 0.0578, 0.924, 0.0256], ["Y", 0.0565, 0.2165, 0.9344], ["Y", 0.1068, 0.4966, 0.4295], ["La", 0.1642, 0.7841, 0.35], ["O", 0.4791, 0.9561, 0.1605], ["O", 0.4167, 0.2758, 0.7287], ["O", 0.7614, 0.6163, 0.2686], ["La", 0.5668, 0.8477, 0.0293], ["O", 0.667, 0.2739, 0.7031], ["O", 0.9359, 0.8976, 0.6502], ["O", 0.2715, 0.96, 0.3414], ["La", 0.5438, 0.4122, 0.6218], ["La", 0.3478, 0.0827, 0.0777], ["Y", 0.2546, 0.6574, 0.9996], ["O", 0.1995, 0.6678, 0.8132], ["O", 0.4468, 0.226, 0.9815], ["O", 0.0071, 0.7822, 0.2089], ["La", 0.1656, 0.1284, 0.3505], ["O", 0.8658, 0.1326, 0.6619], ["O", 0.6834, 0.5156, 0.7267], ["O", 0.2559, 0.2164, 0.2039], ["O", 0.7654, 0.3868, 0.1825], ["O", 0.7421, 0.9096, 0.9372], ["Y", 0.8411, 0.9835, 0.7857], ["La", 0.4058, 0.5873, 0.3529], ["Y", 0.7897, 0.0539, 0.0494], ["O", 0.3628, 0.4672, 0.5186], ["O", 0.3472, 0.4979, 0.0519], ["O", 0.6616, 0.0151, 0.6991], ["O", 0.0864, 0.1883, 0.5486], ["O", 0.2157, 0.5861, 0.2988], ["La", 0.2506, 0.2977, 0.6021], ["Y", 0.6018, 0.2843, 0.1043], ["La", 0.3068, 0.6392, 0.633], ["La", 0.8884, 0.9112, 0.3019], ["Y", 0.6915, 0.4525, 0.35], ["O", 0.1912, 0.353, 0.8953], ["O", 0.6007, 0.5837, 0.4585], ["O", 0.7188, 0.1562, 0.1915], ["O", 0.9412, 0.047, 0.1694], ["O", 0.7582, 0.7932, 0.4787], ["O", 0.4895, 0.1841, 0.2164], ["O", 0.6953, 0.1967, 0.9563], ["O", 0.4526, 0.9775, 0.9011], ["La", 0.4087, 0.293, 0.3475], ["La", 0.6444, 0.7504, 0.3232], ["La", 0.8006, 0.6197, 0.5859], ["Y", 0.591, 0.0413, 0.2726], ["O", 0.3596, 0.7504, 0.4588], ["O", 0.2053, 0.3429, 0.3895], ["O", 0.5735, 0.4245, 0.9586], ["O", 0.6582, 0.6663, 0.9766], ["O", 0.496, 0.6939, 0.2057], ["O", 0.2341, 0.8782, 0.6723], ["La", 0.0536, 0.5061, 0.8481], ["La", 0.3577, 0.9517, 0.509], ["O", 0.1169, 0.6767, 0.5236], ["La", 0.6942, 0.1493, 0.5455], ["O", 0.0045, 0.4478, 0.2784], ["Y", 0.5568, 0.6391, 0.8125], ["Y", 0.9763, 0.0398, 0.5452], ["O", 0.4226, 0.519, 0.7573], ["O", 0.1707, 0.0789, 0.9814], ["O", 0.1003, 0.5586, 0.0438], ["O", 0.054, 0.947, 0.4047]]}, "structure_after_r2scan": {"lattice_angstrom": [[11.879, -0.12, -0.047], [-0.12, 11.963, 0.494], [-0.047, 0.494, 11.533]], "sites_fractional": [["Y", 0.0729, 0.7698, 0.6641], ["La", 0.8913, 0.2396, 0.2563], ["O", 0.8621, 0.0992, 0.4269], ["La", 0.557, 0.1322, 0.8408], ["O", 0.11, 0.4254, 0.611], ["O", 0.723, 0.9158, 0.1951], ["O", 0.0073, 0.3083, 0.0977], ["La", 0.622, 0.8583, 0.5926], ["O", 0.2114, 0.8284, 0.9707], ["Y", 0.379, 0.3735, 0.8949], ["O", 0.5862, 0.3075, 0.4579], ["O", 0.7097, 0.7436, 0.7269], ["La", 0.9122, 0.5234, 0.1416], ["O", 0.8719, 0.5212, 0.9405], ["O", 0.8124, 0.4275, 0.5083], ["O", 0.8943, 0.8361, 0.9325], ["O", 0.9471, 0.3312, 0.8125], ["O", 0.318, 0.1445, 0.4802], ["O", 0.9386, 0.6381, 0.7194], ["Y", 0.5184, 0.5575, 0.0723], ["La", 0.7524, 0.379, 0.8622], ["O", 0.5284, 0.4349, 0.2333], ["La", 0.1807, 0.3997, 0.1545], ["O", 0.9252, 0.0739, 0.9296], ["La", 0.9438, 0.3136, 0.6158], ["O", 0.4607, 0.774, 0.6934], ["Y", 0.332, 0.8537, 0.8234], ["O", 0.425, 0.712, 0.9359], ["O", 0.5572, 0.0065, 0.4575], ["Y", 0.8224, 0.6904, 0.8704], ["La", 0.0472, 0.9178, 0.0283], ["Y", 0.0522, 0.2142, 0.953], ["Y", 0.1286, 0.4993, 0.4218], ["La", 0.171, 0.7926, 0.3408], ["O", 0.4807, 0.9505, 0.1577], ["O", 0.4099, 0.2827, 0.7314], ["O", 0.7919, 0.5967, 0.274], ["La", 0.5582, 0.8511, 0.0225], ["O", 0.6604, 0.2694, 0.7099], ["O", 0.955, 0.9003, 0.6924], ["O", 0.2673, 0.9766, 0.3189], ["La", 0.5398, 0.4126, 0.6257], ["La", 0.3436, 0.0813, 0.0892], ["Y", 0.2452, 0.6514, 0.9878], ["O", 0.1904, 0.6598, 0.7962], ["O", 0.4534, 0.2215, 0.985], ["O", 0.02, 0.8229, 0.2174], ["La", 0.1632, 0.13, 0.3496], ["O", 0.8677, 0.1304, 0.668], ["O", 0.6766, 0.5216, 0.7237], ["O", 0.2583, 0.2208, 0.1997], ["O", 0.7664, 0.3802, 0.1931], ["O", 0.6836, 0.9848, 0.933], ["Y", 0.8289, 0.9815, 0.8027], ["La", 0.4134, 0.5978, 0.3484], ["Y", 0.7872, 0.0645, 0.0599], ["O", 0.3607, 0.4812, 0.5206], ["O", 0.3427, 0.4948, 0.0467], ["O", 0.6614, 0.0119, 0.6898], ["O", 0.087, 0.1914, 0.5477], ["O", 0.224, 0.6042, 0.2854], ["La", 0.2539, 0.293, 0.5988], ["Y", 0.6032, 0.2865, 0.1096], ["La", 0.3141, 0.6395, 0.6295], ["La", 0.8969, 0.9254, 0.3219], ["Y", 0.6911, 0.4458, 0.3537], ["O", 0.1903, 0.3485, 0.9058], ["O", 0.6088, 0.582, 0.4456], ["O", 0.718, 0.1546, 0.2044], ["O", 0.9445, 0.0673, 0.1824], ["O", 0.7637, 0.7952, 0.4641], ["O", 0.4907, 0.1749, 0.2234], ["O", 0.6998, 0.2148, 0.9704], ["O", 0.434, 0.9773, 0.8979], ["La", 0.4164, 0.2853, 0.3459], ["La", 0.6798, 0.7337, 0.294], ["La", 0.7934, 0.6131, 0.5783], ["Y", 0.5916, 0.0301, 0.2713], ["O", 0.3637, 0.7536, 0.4468], ["O", 0.2282, 0.3533, 0.3805], ["O", 0.5729, 0.4288, 0.9623], ["O", 0.6554, 0.6709, 0.9693], ["O", 0.5175, 0.6908, 0.1937], ["O", 0.2386, 0.8726, 0.6541], ["La", 0.0537, 0.496, 0.8399], ["La", 0.3574, 0.9505, 0.4973], ["O", 0.1236, 0.6744, 0.5125], ["La", 0.6968, 0.1568, 0.5514], ["O", 0.0143, 0.4316, 0.295], ["Y", 0.5563, 0.6434, 0.8075], ["Y", 0.9846, 0.0401, 0.5676], ["O", 0.4252, 0.5219, 0.76], ["O", 0.1628, 0.0783, 0.0038], ["O", 0.0949, 0.5525, 0.0347], ["O", 0.0605, 0.9368, 0.4396]]}, "run_times": ["r²SCAN and HSE06 on the channel's crystal in our DFT code (8 atoms): 8 s on 16 vCPUs (Intel Xeon).", "melt, quench and vibrations of the glass with PET-MAD, 6 runs (95 atoms): 1,026 to 1,241 s each on 4 vCPUs (AMD EPYC, Intel Xeon).", "r²SCAN relaxation of the glass in our DFT code, 6 runs (95 atoms): 117 to 526 s each on 16 vCPUs (AMD EPYC).", "levels of the glass in our DFT code, once with HSE06 and twice with dielectric-dependent PBE0, 6 runs (95 atoms): 269 to 451 s each on 16 vCPUs (AMD EPYC).", "melt and quench of the insulator on the channel with PET-MAD, 10 runs (265 atoms): 1,168 to 1,535 s each on 16 vCPUs (AMD EPYC).", "r²SCAN relaxation of the stack in our DFT code, 10 runs (361 atoms): 256 to 738 s each on 16 vCPUs (AMD EPYC, Intel Xeon)."]}